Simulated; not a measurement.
{"formula": "ZnBeTe2", "space_group": "Cm", "property": "Raman spectrum", "method": {"name": "harmonic modes at Γ, from force constants by displacements in r²SCAN+rVV10, and Born charges and Raman tensors by perturbation theory in r²SCAN, with Placzek's formula for a powder's areas at 532 nm and 300 K, off resonance", "program": "The DFT code, with our own scripts for the modes, their symmetries and their areas", "known_error": "In our tests on 40 insulators, half of 110 measured Raman lines were met within 1.4%, and nine in ten within 7%; the line of largest area was the one that is measured strongest in 8 of 10 crystals (whose spectra we took from memory), and no efficiency was set against a measured one."}, "notes": ["Strongest means of largest area. Widths aren't calculated, and a narrow line may stand taller.", "Only a few kinds of bond are examined in naming a mode's motion, so it may also stretch others.", "Stability away from Γ wasn't calculated.", "The values leave out spin–orbit coupling.", "The remaining notes are on the crystal's structure and ground state.", "The gap in r²SCAN+rVV10 is typically 20 to 30% too narrow, by our tests.", "With spin–orbit coupling a gap in r²SCAN+rVV10 is usually too narrow, so it needn't be nearer the real one than the gap without."], "caution": "Some of these results are doubtful; see the notes after them.", "structure": {"cell": {"a": 13.708, "b": 4.135, "c": 7.194, "beta": 99.76}, "sites": [["Zn", "2a", 0, 0, 0], ["Zn", "2a", 0.2452, 0, 0.7389], ["Be", "2a", 0.4945, 0, 0.4875], ["Be", "2a", 0.7491, 0, 0.249], ["Te", "2a", 0.1941, 0, 0.074], ["Te", "2a", 0.439, 0, 0.7916], ["Te", "2a", 0.6757, 0, 0.5368], ["Te", "2a", 0.9306, 0, 0.3193]], "relaxed_in": "r²SCAN+rVV10", "starting_structure": "a calculated one from the Alexandria database"}, "values": {"lines_allowed_by_symmetry": 21, "strongest_line_cm-1": 137, "strongest_line_percent_of_area": 27, "strongest_line_efficiency_1e-9_per_cm_per_sr": 390, "total_efficiency_1e-9_per_cm_per_sr": 1500, "lines": [{"frequency_cm-1": 49, "symmetry": "A″", "area_percent_of_strongest": null, "kinetic_energy_and_motion": "Te 63%, Zn 36%"}, {"frequency_cm-1": 54, "symmetry": "A′", "area_percent_of_strongest": 1, "kinetic_energy_and_motion": "Te 72%, Zn 26%"}, {"frequency_cm-1": 70, "symmetry": "A″", "area_percent_of_strongest": 76, "kinetic_energy_and_motion": "Te 77%, Zn 20%"}, {"frequency_cm-1": 78, "symmetry": "A″", "area_percent_of_strongest": "<1", "kinetic_energy_and_motion": "Te 91%"}, {"frequency_cm-1": 90, "symmetry": "A′", "area_percent_of_strongest": 10, "kinetic_energy_and_motion": "Te 66%, Zn 33%"}, {"frequency_cm-1": 95, "symmetry": "A′", "area_percent_of_strongest": 39, "kinetic_energy_and_motion": "Te 77%, Zn 20%"}, {"frequency_cm-1": 135, "symmetry": "A′", "area_percent_of_strongest": 15, "kinetic_energy_and_motion": "Te 88%"}, {"frequency_cm-1": 137, "symmetry": "A′", "area_percent_of_strongest": 100, "kinetic_energy_and_motion": "Te 93%"}, {"frequency_cm-1": 152, "symmetry": "A′", "area_percent_of_strongest": "<1", "kinetic_energy_and_motion": "Te 98%"}, {"frequency_cm-1": 184, "symmetry": "A′", "area_percent_of_strongest": 5, "kinetic_energy_and_motion": "Zn 63%, Te 36%"}, {"frequency_cm-1": 185, "symmetry": "A″", "area_percent_of_strongest": 2, "kinetic_energy_and_motion": "Zn 59%, Te 41%"}, {"frequency_cm-1": 186, "symmetry": "A′", "area_percent_of_strongest": 2, "kinetic_energy_and_motion": "Zn 60%, Te 40%"}, {"frequency_cm-1": 188, "symmetry": "A″", "area_percent_of_strongest": 2, "kinetic_energy_and_motion": "Zn 60%, Te 39%"}, {"frequency_cm-1": 192, "symmetry": "A′", "area_percent_of_strongest": 2, "kinetic_energy_and_motion": "Zn 68%, Te 32%"}, {"frequency_cm-1": 194, "symmetry": "A′", "area_percent_of_strongest": 2, "kinetic_energy_and_motion": "Zn 69%, Te 31%"}, {"frequency_cm-1": 400, "symmetry": "A″", "area_percent_of_strongest": 14, "kinetic_energy_and_motion": "Be 94%; stretches Be–Te"}, {"frequency_cm-1": 412, "symmetry": "A″", "area_percent_of_strongest": 31, "kinetic_energy_and_motion": "Be 94%; stretches Be–Te"}, {"frequency_cm-1": 432, "symmetry": "A′", "area_percent_of_strongest": 21, "kinetic_energy_and_motion": "Be 95%; stretches Be–Te"}, {"frequency_cm-1": 448, "symmetry": "A′", "area_percent_of_strongest": 17, "kinetic_energy_and_motion": "Be 96%; stretches Be–Te"}, {"frequency_cm-1": 453, "symmetry": "A′", "area_percent_of_strongest": 15, "kinetic_energy_and_motion": "Be 97%; stretches Be–Te"}, {"frequency_cm-1": 467, "symmetry": "A′", "area_percent_of_strongest": 20, "kinetic_energy_and_motion": "Be 98%; stretches Be–Te"}], "optical_modes_by_where_symmetry_allows_them": {"Raman and infrared": "14A′ + 7A″"}, "mean_electronic_permittivity": 7.38}, "ground_state": {"method": "r²SCAN+rVV10", "program": "dft", "energy_above_hull_meV_per_atom": 12, "magnetic_order": "none"}, "notes_on_the_results": {"notes": ["Its lines under 50 cm⁻¹ aren't counted among the strongest, in the shares or in the efficiencies. They lie close to the laser's own line, and their areas go nearly as the inverse square of an unsure frequency. As calculated, and in percent of the strongest line above 50 cm⁻¹, the area is under 1 at 49 cm⁻¹.", "The line at 70 cm⁻¹ is 76% as strong as the strongest, so the calculation's error could make them change places.", "In the vibration at 137 cm⁻¹, with the largest move of an atom taken as 0.1 Å, the first-order changes of length include +0.01 to +0.06 Å for Be–Te (2.43 to 2.48 Å long, and changing most at 2.45) and −0.09 to −0.02 Å for Zn–Te (2.61 to 2.63 Å long, and changing most at 2.62).", "For the three strongest lines above 50 cm⁻¹, the sites with at least 15% of the kinetic energy are: Te2 (41%) and Te4 (26%) in the A′ line at 137 cm⁻¹; Te1 (34%) and Te4 (21%) in the A″ line at 70 cm⁻¹; Te4 (31%) and Te3 (28%) in the A′ line at 95 cm⁻¹. An element's sites are numbered in the structure's order.", "With a least direct gap of only 2.56 eV in r²SCAN+rVV10, the Raman strengths are rough, and in our test a gap of 1.2 eV gave ZnO the wrong strongest line. They grow fast as a gap narrows, so any error in the gap shows in them, and a laser of 2.33 eV that is near the real gap, or above it, gives other strengths, by resonance.", "Polar modes are given at their transverse frequencies, with only the Raman area that is scattered within about 15 cm⁻¹ of those. Their longitudinal and oblique waves scatter at other frequencies, up to 476 cm⁻¹, and are left out of the lines, the total and the shares."]}, "run_times": {"this_property": ["r²SCAN+rVV10 finite-difference Γ-point phonons with their ground state (8 atoms, 80 k-points): 85 s on 16 vCPUs (AMD EPYC).", "r²SCAN DFPT permittivity and Born charges with their ground state (8 atoms, 80 k-points, further k-points of its own for the field's response): 41 s on 16 vCPUs (AMD EPYC).", "r²SCAN DFPT Raman tensors and χ⁽²⁾ with their ground state (8 atoms, 144 k-points, 600-point k-mesh for the density and further k-points of its own for the field's response): 8.4 min on 16 vCPUs (AMD EPYC).", "Together these used 2.8 vCPU-hours."]}}